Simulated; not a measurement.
{"formula": "Zr3Zn3N", "space_group": "Fd-3m", "property": "lattice thermal conductivity", "of": {"temperature_K": 300}, "method": {"name": "the phonons' Boltzmann equation with three-phonon, four-phonon and isotope scattering but none by electrons, and wave-like tunnelling between branches, on forces from r²SCAN", "program": "The DFT code, phono3py 4.13 and FourPhonon 1.3, with our own scripts for the force constants", "known_error": "In our test on six metals, against the lattice's part in published calculations that have the electrons' scattering, three came within 15% and three were about 2 to 4 times too high, and four carbides and nitrides that we checked for their high values were 4 to 9 times too high."}, "notes": ["The crystal is taken as perfectly ordered, and any mixing of its elements on one kind of site, as in a solid solution, would usually lower the conductivity, and greatly if their masses differ widely.", "The conductivity is a mean over directions, for the perfect lattice as it is at 0 K, whether or not that survives to this temperature.", "The force constants were fitted to the forces in 28 randomly displaced supercells, without the long-range forces of Born charges, which need a gap.", "In r²SCAN the crystal has no gap, or one of under 0.1 eV. Heat that electrons carry, which is most of a good metal's, is left out, and so is their scattering of phonons. In our test, InAs, InSb and black phosphorus, whose calculated gaps are under 0.1 eV, came within 13% of their measured conductivities. Cu, TiC and θ-TaN came within 15% of the lattice's part in published calculations that have that scattering, but W was 4 times as high. Al was about 2 to 3.5 times as high as published even without it. TiN, HfN, TaC and NbC, which were checked for their high values, were 4 to 9 times as high as published lattice parts.", "The strongest bonds set the cubic forces' share, which says little of a loosely held atom.", "The carriers' medians are weighted by the heat that each mode carries, and that of the free path needn't be the product of the other two. These medians follow whichever modes still carry the heat, so more scattering can raise them.", "Branches are counted from the lowest at each wavevector.", "The phonons' mesh has 125 wavevectors, and a listed mode's share of the heat is that of all its equivalent wavevectors together. The modes nearest Γ also stand for the longer waves that the mesh misses, so their shares, and those of the lowest frequencies, depend on the mesh.", "Tunnelling between branches is in the conductivity, and is left out of the shares of the heat and of the medians. Tunnelling isn't calculated again for any figure in grains, with one isotope or without four-phonon scattering.", "The grains' walls are taken to scatter every phonon.", "The heat capacity and the diffusivity too are the vibrations' alone.", "The supercells' electrons are smeared by 0.2 eV, which weakens any anomaly that comes from the Fermi surface.", "Wavevectors q are in the reciprocal axes of the conventional cell."], "structure": {"origin_choice": 2, "cell": {"a": 12.081}, "sites": [["Zr", "48f", 0.4377, 0.125, 0.125], ["Zn", "16c", 0, 0, 0], ["Zn", "32e", 0.2051, 0.2051, 0.2051], ["N", "16d", 0.5, 0.5, 0.5]], "relaxed_in": "r²SCAN", "starting_structure": "a calculated one from the Materials Project"}, "values": {"conductivity_W_per_m_K": 6.0, "isotopically_pure_conductivity_W_per_m_K": 6.5, "conductivity_in_100_nm_grains_W_per_m_K": 4.1, "lattice_thermal_diffusivity_mm2_per_s": 2.5, "isochoric_heat_capacity_MJ_per_m3_K": 2.39, "heat_carriers": {"median_free_path_nm": 33, "median_speed_km_per_s": 2.9, "median_lifetime_ps": 12, "percent_of_heat_capacity_that_carries_half_the_heat": 0.98}, "frequency_below_which_heat_is_carried_cm-1": {"50%": 63, "90%": 142}, "percent_of_heat_by_frequency_cm-1": {"0 to 40": 19, "40 to 60": 23, "60 to 80": 18, "80 to 100": 15, "100 to 120": 7, "120 to 140": 8, "140 to 160": 2, "160 to 180": 3, "over 180": 5}, "percent_of_heat_by_branch": {"1": 20, "2": 21, "3": 26, "4": 2, "5": 7, "6": 1, "7 to 84": 22}, "modes_that_carry_the_most_heat": [{"branch": 3, "at": "q = (1/5, 1/5, 1/5)", "equivalent_wavevectors": 8, "frequency_cm-1": 55, "speed_km_per_s": 5.4, "lifetime_ps": 21, "percent_of_heat": 11.6}, {"branch": 3, "at": "q = (2/5, 0, 0)", "equivalent_wavevectors": 6, "frequency_cm-1": 63, "speed_km_per_s": 5.2, "lifetime_ps": 18, "percent_of_heat": 6.6}, {"branch": 2, "at": "q = (1/5, 1/5, 1/5)", "equivalent_wavevectors": 8, "frequency_cm-1": 32, "speed_km_per_s": 3.3, "lifetime_ps": 32, "percent_of_heat": 6.6}, {"branch": 1, "at": "q = (1/5, 1/5, 1/5)", "equivalent_wavevectors": 8, "frequency_cm-1": 32, "speed_km_per_s": 3.3, "lifetime_ps": 32, "percent_of_heat": 6.6}, {"branch": 3, "at": "q = (2/5, 2/5, 0)", "equivalent_wavevectors": 12, "frequency_cm-1": 85, "speed_km_per_s": 4.6, "lifetime_ps": 10, "percent_of_heat": 4.7}, {"branch": 1, "at": "q = (3/5, 1/5, 1/5)", "equivalent_wavevectors": 24, "frequency_cm-1": 58, "speed_km_per_s": 2.8, "lifetime_ps": 11, "percent_of_heat": 3.4}, {"branch": 2, "at": "q = (3/5, 1/5, 1/5)", "equivalent_wavevectors": 24, "frequency_cm-1": 59, "speed_km_per_s": 2.8, "lifetime_ps": 10, "percent_of_heat": 3.3}, {"branch": 5, "at": "q = (3/5, 1/5, 1/5)", "equivalent_wavevectors": 24, "frequency_cm-1": 97, "speed_km_per_s": 2.9, "lifetime_ps": 9.3, "percent_of_heat": 3.2}], "heat_capacity_weighted_anharmonic_linewidth_percent_of_frequency": 0.47, "cubic_forces_at_classical_thermal_displacements_percent_of_harmonic": 15, "four_phonon_percent_of_heat_carrying_phonons_scattering": 8, "tunnelling_percent_of_conductivity": 6}, "ground_state": {"method": "r²SCAN", "program": "dft", "energy_above_hull_meV_per_atom": 0, "magnetic_order": "none"}, "notes_on_the_results": {"notes": ["The conductivity would be 14% higher without four-phonon scattering, and unchanged in the relaxation-time approximation.", "Our own correction for the longest sound waves, which phono3py's mesh samples poorly, gives 17% of the conductivity.", "A separate calculation of its harmonic spectrum, by frozen waves, found no imaginary mode at its own wavevectors."]}, "run_times": {"this_property": ["Drawing of randomly displaced supercells: 2 s on 4 vCPUs (AMD EPYC).", "r²SCAN single point, 32 runs: from 35 s (84 atoms, 12 k-points) to 2.6 min (140 atoms, 16 k-points) on 16 vCPUs, summing to 46 min.", "phono3py and FourPhonon, phonon Boltzmann transport with three-phonon scattering and randomly sampled four-phonon processes, after a fit of force constants to given forces (28 atoms, 125 three-phonon q-points): 74 s on 16 vCPUs (Intel Xeon).", "Together these used 13 vCPU-hours."]}}